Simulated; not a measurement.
{"reaction": "ZnCl(NiPr2) → ZnCl + NiPr2", "what": "Loss of NiPr2 from chloro(diisopropylamido)zinc as a radical, in the gas", "ligands": {"NiPr2": "diisopropylamido"}, "about": "Each species is calculated as one uncharged molecule in vacuum, in its lowest form found, whatever its form in a real solid, liquid or vapour. Molecules are chosen to fill series, and some have never been made.", "series": ["Loss of NiPr2 from MCl(NiPr2) as a radical, in the gas", "Loss of X from ZnClX as a radical, in the gas", "Loss of NiPr2 from Zn(NiPr2)Z as a radical, in the gas"], "method": {"program": "The DFT code, in Gaussian basis sets, with all electrons and scalar relativity (X2C).", "structures": "Shapes, conformers and spins were searched with the learned potential OrbMol-v2. The lowest few of each spin were then relaxed in PBE0-D3(BJ), which also gave the harmonic vibrations. That used x2c-TZVPPall on C and H, and the energies' basis on other atoms.", "energies": "Single points on those structures, each with a search for lower electronic states, in x2c-TZVPPall (quadruple zeta from K on) with added diffuse functions, and with no counterpoise correction. Open shells are unrestricted, and so is a singlet where that lowers it. Each species has the spin that is lowest in ωB97M-V, which is the main method. ωB97M(2) is a double hybrid.", "CCSD(T)": "On restricted Hartree–Fock orbitals, in x2c-TZVPPall, plus MP2's change on going to x2c-QZVPPall with added diffuse functions. Hf to Hg instead have cc-pwCVTZ-PP and cc-pwCVQZ-PP, with core potentials. The valence is correlated, with any shells just under it, and the rest is frozen. It isn't extrapolated to a complete basis.", "thermal_terms": "An ideal gas at 1 bar, of rigid rotors with PBE0-D3(BJ)'s unscaled harmonic vibrations. The entropy of modes under about 100 cm⁻¹ is damped by Grimme's formula. Only one conformer counts, so entropies and free energies of floppy molecules are rough. All the methods share these terms, and the spin–orbit shift.", "charges_and_bond_orders": "Intrinsic charges and spin populations come from the DFT code's own form of intrinsic atomic orbitals, and bond orders are Wiberg–Mayer indices in similar orbitals.", "spin_orbit_coupling": "Only degenerate radicals' first-order lowering is counted, from their PBE0 orbitals, or for a free atom from the DFT code's built-in PBE atom."}, "check_against_measurements": "This reaction counts as unchecked, as the check had too few cases like it. On 36 measured main-group bond enthalpies (nearly all to H, halogens or alkyls, and none of them to Ga or In), ωB97M-V is off by a mean of 10 kJ/mol (3.1%), and passes the marks that were set beforehand.", "check_of_the_search": "Of 139 random reactions that were searched again, with 2.5 times the effort and other random starts, 0 of 263 species and 2 of 32 saddles came out over 4 kJ/mol lower. The largest fall in a barrier was 41 kJ/mol (13%). The reaction enthalpies moved by a mean of 0.1 kJ/mol (0.04%). That leaves out 1 whose repeat hadn't ended.", "doubts": ["Some of these results are doubtful; see the notes after them."], "products_less_reactants": {"enthalpy_at_298_K_kJ_per_mol": {"ωB97M-V": 292.9, "PBE0-D3(BJ)": 278.2, "r²SCAN-D4": 274.5, "ωB97M(2)": 304.5, "CCSD(T)": 321.9}, "agreement": "The 5 values agree on its sign. They span 47 kJ/mol, or 16% of ωB97M-V's.", "its_parts_kJ_per_mol": {"ωB97M-V electronic energy": 299.6, "spin–orbit shift": 0.0, "PBE0-D3(BJ) zero-point energy": -7.4, "heating to 298 K": 0.7}, "PBE0-D3(BJ)_entropy_at_298_K_J_per_mol_K": 164, "ωB97M-V_Gibbs_energy_at_1_bar_kJ_per_mol": {"298 K": 244, "500 K": 209, "700 K": 174}, "D3(BJ)_dispersion's_part_of_PBE0's_value_kJ_per_mol": 14.6}, "the_broken_bond_in_PBE0-D3(BJ)": {"ligand": "NiPr2", "distances_Å": {"Zn–N": 1.802}, "bond_order": 0.55, "relaxed_force_constant_N_per_m": 350, "ligand's_intrinsic_charge_e": -0.64, "ligand's_Bader_charge_e": -0.48, "electronic_energy_to_part_the_unrelaxed_fragments_kJ_per_mol": 297, "their_relaxation_afterwards_kJ_per_mol": {"the rest": -2, "the ligand": -11}}, "ceilings_on_the_rate": {"method": "A rough ceiling, as no path was searched: the equilibrium constant, times the rate at which the two products would rejoin if every collision of hard spheres 5 Å across did so, and at most kT/h. A barrier to rejoining, a change of spin or the need to line up makes the real rate lower, perhaps by powers of ten. It's the forward rate alone, in the high-pressure limit, so a small molecule at a reactor's pressure can be far slower, and a surface far faster. The rates aren't checked against measurements, and an error of 10 kJ/mol changes one 8-fold at 300 °C. The methods share their entropies, whose error can be tenfold too, and isn't in the spread.", "200 °C": {"log10_of_the_rate_per_s": {"ωB97M-V": -13.9, "PBE0-D3(BJ)": -12.2, "r²SCAN-D4": -11.8, "ωB97M(2)": -15.1, "CCSD(T)": -17.0}, "spread_across_methods_in_powers_of_ten": 5.2, "in_ωB97M-V": {"set_by": "the products' parting", "ΔH_kJ_per_mol": 292, "log10_of_the_prefactor_of_exp(−ΔH/RT)_per_s": 18.4}}, "300 °C": {"log10_of_the_rate_per_s": {"ωB97M-V": -8.2, "PBE0-D3(BJ)": -6.9, "r²SCAN-D4": -6.5, "ωB97M(2)": -9.3, "CCSD(T)": -10.8}, "spread_across_methods_in_powers_of_ten": 4.3, "in_ωB97M-V": {"set_by": "the products' parting", "ΔH_kJ_per_mol": 291, "log10_of_the_prefactor_of_exp(−ΔH/RT)_per_s": 18.3}}, "400 °C": {"log10_of_the_rate_per_s": {"ωB97M-V": -4.2, "PBE0-D3(BJ)": -3.1, "r²SCAN-D4": -2.8, "ωB97M(2)": -5.1, "CCSD(T)": -6.5}, "spread_across_methods_in_powers_of_ten": 3.7, "in_ωB97M-V": {"set_by": "the products' parting", "ΔH_kJ_per_mol": 290, "log10_of_the_prefactor_of_exp(−ΔH/RT)_per_s": 18.3}}}, "species": [{"species": "ZnCl(NiPr2)", "name": "chloro(diisopropylamido)zinc", "formula": "C6H14ClNZn", "spin": "singlet", "starts_relaxed": {"by the learned potential": 32, "by DFT, until clearly higher": 2}, "in_PBE0-D3(BJ)": {"bonds_to_the_centre": [{"ligand": "Cl", "count": 1, "distances_Å": {"Zn–Cl": 2.08}, "bond_order": 0.48, "relaxed_force_constant_N_per_m": 254, "ligand's_intrinsic_charge_e": -0.69}, {"ligand": "NiPr2", "count": 1, "distances_Å": {"Zn–N": 1.802}, "bond_order": 0.55, "relaxed_force_constant_N_per_m": 350, "ligand's_intrinsic_charge_e": -0.64}], "angles_degrees": {"Cl–Zn–N": [180]}, "centre's_charge_e": {"intrinsic": 1.33, "Bader": 1.07}, "dipole_moment_D": 2.9, "highest_filled_level_eV": -6.06, "orbital_gap_eV": 5.51, "zero_point_energy_kJ_per_mol": 512.2, "entropy_at_298_K_J_per_mol_K": 470, "strongest_harmonic_infrared_bands_[cm⁻¹,km/mol]": [[1229, 104], [2974, 62], [3013, 57], [3042, 48], [3128, 126]], "atoms_Å": "Zn 0.000 0.000 0.000; Cl 0.948 1.535 1.036; C -2.341 -1.155 -2.843; C -0.910 -1.312 -2.341; C -0.038 -0.197 -2.888; N -0.822 -1.329 -0.896; C -1.411 -2.448 -0.190; C -0.689 -3.764 -0.463; C -1.424 -2.157 1.299; H -2.375 -1.177 -3.935; H -2.757 -0.204 -2.502; H -2.987 -1.955 -2.479; H -0.515 -2.257 -2.744; H 1.005 -0.327 -2.585; H -0.068 -0.165 -3.977; H -0.393 0.778 -2.530; H -2.458 -2.569 -0.504; H -0.679 -4.006 -1.526; H 0.347 -3.701 -0.121; H -1.178 -4.591 0.058; H -1.876 -2.975 1.862; H -0.400 -2.038 1.676; H -1.988 -1.247 1.518"}}, {"species": "ZnCl", "name": "zinc monochloride", "formula": "ClZn", "spin": "doublet", "⟨S²⟩_in_ωB97M-V": 0.753, "starts_relaxed": {"by the learned potential": 8, "by DFT, until clearly higher": 1}, "in_PBE0-D3(BJ)": {"bonds_to_the_centre": [{"ligand": "Cl", "count": 1, "distances_Å": {"Zn–Cl": 2.141}, "bond_order": 0.5, "relaxed_force_constant_N_per_m": 191, "ligand's_intrinsic_charge_e": -0.76}], "centre's_charge_e": {"intrinsic": 0.76, "Bader": 0.58}, "centre's_intrinsic_spin_population": 0.76, "dipole_moment_D": 2.68, "highest_filled_level_eV": -6.67, "orbital_gap_eV": 3.07, "zero_point_energy_kJ_per_mol": 2.2, "entropy_at_298_K_J_per_mol_K": 244, "strongest_harmonic_infrared_bands_[cm⁻¹,km/mol]": [[376, 42]], "atoms_Å": "Zn 0.000 0.000 0.000; Cl 0.016 0.738 2.009"}}, {"species": "NiPr2", "name": "diisopropylaminyl radical", "formula": "C6H14N", "smiles": "CC(C)[N]C(C)C", "spin": "doublet", "⟨S²⟩_in_ωB97M-V": 0.754}], "notes_on_the_results": {"doubts": ["ωB97M-V's reaction energy is 29 kJ/mol below CCSD(T)'s 329 (both electronic), so the main value is unsure."]}, "run_times": ["search over shapes, conformers and spins, with the learned potential OrbMol-v2, 3 runs (2 to 23 atoms): 15 to 141 s each on 4 vCPUs (AMD EPYC).", "PBE0-D3(BJ) relaxations and vibrations, in the DFT code, 2 runs (21 to 23 atoms): 71 to 343 s each on 8 vCPUs (AMD EPYC).", "single points in four functionals, with PBE0's charges and bond orders, in the DFT code, 2 runs (21 to 23 atoms): 65 to 209 s each on 8 vCPUs (AMD EPYC).", "PBE0-D3(BJ) relaxations and vibrations, in the DFT code (2 atoms): 14 s on 4 vCPUs (AMD EPYC).", "single points in four functionals, with PBE0's charges and bond orders, in the DFT code (2 atoms): 10 s on 4 vCPUs (AMD EPYC).", "CCSD(T) in a triple-zeta basis, and MP2 in a quadruple-zeta one, in the DFT code (23 atoms): 28 s on one H100.", "CCSD(T) in a triple-zeta basis, and MP2 in a quadruple-zeta one, in the DFT code (2 atoms): 9 s on 4 vCPUs (AMD EPYC).", "CCSD(T) in a triple-zeta basis, and MP2 in a quadruple-zeta one, in the DFT code, in which at least one calculation stopped for want of memory (21 atoms): 104 s on 16 vCPUs (AMD EPYC).", "CCSD(T) in a triple-zeta basis, and MP2 in a quadruple-zeta one, in the DFT code (21 atoms): 586 s on 32 vCPUs (AMD EPYC).", "PBE0-D3(BJ) single points of the two unrelaxed fragments, in the DFT code (21 atoms): 9 s on 8 vCPUs (AMD EPYC)."]}